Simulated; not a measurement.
{"material": "Fm-3m NiSi₂(111) on Fd-3m TiW(111) [bcc (111)]", "family": "joints between two conductors", "design": {"substrate": "TiW", "film": "NiSi2", "fit": 1}, "method": "One abrupt interface between two stoichiometric slabs in vacuum, at 0 K, with the film strained to the substrate. Indices are on the axes of each space group's standard setting. Each crystal was relaxed beforehand in r²SCAN+rVV10 in VASP. The learned potential PET-MAD ranked its faces and endings, and with D3 chose the arrangement, and but for magnetic metals and some other magnets set the film's thinning and inner displacements and each slab's far face, which DFT holds as they are. r²SCAN+rVV10 in our DFT code (PAW, 480 eV, dipole correction) relaxed up to 6 Å on each side of the interface, and the same atoms of each slab alone, for up to three pairs of endings. The values are those of the pair with the highest work of separation less the cost of its two cuts, which is the potential's less what the bare slabs gain in DFT.", "check_against_measurements": {"summary": "The works were compared with published values for 30 pairs. The 6 pairs of solid elements, whose values rest on estimated surface energies, were 0.27 J/m² off (root mean square), but the 24 of a metal on a carbide, nitride or boride, mostly measured as liquid drops and then raised by 28% (the median by which the solid metals' calculated surface energies exceed their liquids' measured surface tensions), were 1.3 J/m² too high on average, and their differences hardly beat predicting none (1.15 against 1.26 J/m²). The work functions of 41 faces, nearly all of elements, were 0.31 eV off, and 0.11 eV too low on average. Works between other compounds, and the distance, are unchecked. About a fifth of the library was added after this comparison: most of its magnets, ordered alloys and semimetals, every crystal of over 24 atoms, and those with Pr, Nd or a noble gas.", "properties": {"work of separation": {"bar": "missed, with an error in a change of 1.18 J/m², against a bar of 0.45 and 1.44 for predicting no change", "least_change_taken_as_resolved": "1.45 J/m²"}, "contact potential": {"bar": "missed, with an error in a change of 0.41 eV, against a bar of 0.30 and 0.82 for predicting no change", "least_change_taken_as_resolved": "0.45 eV"}}}, "warnings": ["Under this face, TiW's ordered cell has planes with unlike shares of Ti and W, where a random alloy's are alike. So its bare levels and the values belong to this ordering and ending, and needn't be the alloy's.", "TiW is a small ordered cell, which stands for a crystal whose mixed atoms are usually disordered.", "Nothing tests how far the two crystals would react in time, or whether this interface could be grown. Other faces, endings or oxygen contents can give very different values."], "caution": "Some of these results are doubtful; see the notes after them.", "substrate": {"formula": "TiW", "space_group": "Fd-3m", "lattice_lengths_A": [6.341, 6.341, 6.341], "face": "(111)", "cells_in_the_ending": 1, "outer_planes_before_relaxing": "Ti, Ti at 0.9 Å, W at 1.8 Å, W at 2.7 Å", "on_the_relaxed_bare_face": "each element's outermost atom lies at a depth of 0.0 Å for Ti and 1.6 Å for W", "bare_work_function_eV": 3.47}, "film": {"formula": "NiSi2", "space_group": "Fm-3m", "lattice_lengths_A": [5.375, 5.375, 5.375], "face": "(111)", "cells_in_the_ending": 1, "outer_planes_before_relaxing": "Si, Ni at 0.8 Å, Si at 1.6 Å", "on_the_relaxed_bare_face": "each element's outermost atom lies at a depth of 0.0 Å for Si and 0.7 Å for Ni", "note": "The lattice lengths are the unstrained crystal's, and the bare levels the strained film's.", "bare_work_function_eV": 4.79}, "fit": "4 cells of NiSi₂(111) on 3 of TiW(111), with [1-10] along [1-21], in 52.2 Å² and 96 atoms; the film is strained by +2.2% and +2.2% in the plane and −1.2% along its normal", "values": {"work_of_separation_J_per_m2": 4.33, "shortest_distance_across_A": 2.35, "contact_potential_eV": 1.32}, "standard_errors": {}, "definitions": {"work_of_separation_J_per_m2": "The energy to part the interface into two relaxed slabs, with the film still strained.", "shortest_distance_across_A": "The shortest distance between an atom of the substrate and one of the film.", "contact_potential_eV": "The film's work function less the substrate's, on the bare faces that join."}, "search": ["the learned potential PET-MAD, with D3's dispersion, relaxed 30 placings of 3 pairs of endings, and has a work of separation of 4.99 J/m² for this one", "TiW ends, before relaxing and in one cell of its face, in Ti, Ti at 0.9 Å, W at 1.8 Å, W at 2.7 Å", "NiSi₂ ends, before relaxing and in one cell of its face, in Si, Ni at 0.8 Å, Si at 1.6 Å", "TiW's indices are on its ordered cell's axes, and its (111) is the (111) face of its parent bcc"], "other_endings": ["in the same DFT with TiW ending in Ti, W at 0.9 Å, W at 1.8 Å, Ti at 2.7 Å, which ranks 0.31 J/m² behind: contact potential +1.53 eV and work of separation 3.97 J/m², with a bare work function of 3.26 eV for TiW and Si–W nearest across (its joined cell's furthest atom, of Si, moved 2.27 Å; less sure, for a rearranged joined cell and the start of a reaction or of mixing)", "in the same DFT with TiW ending in W, W at 0.9 Å, Ti at 1.8 Å, Ti at 2.7 Å, which ranks 0.54 J/m² behind: contact potential +0.33 eV and work of separation 3.99 J/m², with a bare work function of 4.46 eV for TiW and Si–W nearest across (its joined cell's furthest atom, of Si, moved 1.28 Å; less sure, for a rearranged joined cell)"], "bonding": "shortest distance across 2.35 Å (Si–W, the film's atom first); contacts within 1.17 times their covalent radii and 0.7 Å of both atoms' shortest: Si–W 5.7 per nm² at 2.35–2.54 Å, Ni–Ti 19.1 per nm² at 2.47–3.23 Å, Si–Ti 44.0 per nm² at 2.51–3.07 Å", "structure": {"cell_A": [[0.0, 7.766, 0.0], [-6.726, -3.883, 0.0], [0.0, 0.0, 38.4]], "symbols": "W W Ti Ti W W Ti Ti W W Ti Ti W W Ti Ti W W Ti Ti W W Ti Ti W W Ti Ti W W Ti Ti W W Ti Ti W W Ti Ti W W Ti Ti W W Ti Ti Si Ni Si Si Ni Si Si Ni Si Si Ni Si Si Ni Si Si Ni Si Si Ni Si Si Ni Si Si Ni Si Si Ni Si Si Ni Si Si Ni Si Si Ni Si Si Ni Si Si Ni Si Si Ni Si", "substrate_atoms": 48, "positions_from_the_learned_potential_A": [[-4.48, -0.01, 6.53], [-2.24, 1.29, 7.24], [-4.48, 2.59, 7.92], [-4.48, -0.0, 9.0], [-2.24, 1.29, 9.89], [-4.49, 2.59, 10.8], [-4.48, 0.0, 11.7], [-2.24, 1.29, 12.62], [-4.48, 2.59, 13.53], [-4.48, 0.0, 14.45], [-2.24, 1.3, 15.36], [-4.47, 2.61, 16.34], [-4.47, 0.02, 17.12], [-2.23, 1.31, 18.11], [-4.41, 2.64, 19.28], [-4.48, -0.11, 19.68], [-6.73, 3.88, 6.53], [-4.48, 5.17, 7.24], [-6.72, -1.3, 7.92], [-0.0, 7.76, 9.0], [-4.48, 5.18, 9.89], [-0.0, 2.59, 10.8], [0.0, 0.0, 11.7], [-4.48, 5.18, 12.62], [-6.73, -1.29, 13.53], [0.0, 0.0, 14.45], [-4.48, 5.18, 15.28], [-0.03, 2.59, 16.29], [-0.02, -0.01, 17.22], [-4.5, -2.6, 17.84], [-0.03, 2.61, 19.11], [-6.7, -3.75, 20.2], [-2.24, 3.88, 6.53], [-6.72, 1.29, 7.24], [-2.24, 6.47, 7.92], [-2.24, 3.88, 9.0], [-0.0, 5.18, 9.89], [-2.24, -1.29, 10.8], [-2.24, 3.88, 11.7], [-6.73, 1.29, 12.62], [-2.24, 6.47, 13.53], [-2.24, 3.88, 14.45], [-6.72, 1.3, 15.34], [-2.21, 6.46, 16.33], [-2.22, 3.88, 17.22], [-6.71, 1.3, 18.07], [-2.13, 6.43, 19.2], [-2.08, 3.92, 20.57], [-0.06, 4.22, 31.87], [-1.18, 2.27, 31.14], [-5.66, -1.61, 30.46], [-1.18, 2.28, 28.86], [-5.66, -1.61, 28.1], [-0.06, 4.22, 27.38], [-5.66, -1.6, 25.78], [-0.07, 4.22, 25.07], [-1.19, 2.23, 24.32], [-0.21, 4.21, 22.76], [-1.1, 2.15, 22.09], [-5.7, -1.49, 21.57], [-0.06, 0.33, 31.87], [-1.18, 6.16, 31.14], [-5.66, 2.27, 30.46], [-1.18, 6.16, 28.86], [-5.66, 2.28, 28.1], [-0.06, 0.33, 27.38], [-5.65, 2.26, 25.78], [-0.06, 0.32, 25.11], [-1.21, 6.16, 24.27], [-0.03, 0.2, 22.81], [-1.21, 6.15, 22.01], [-6.44, 1.43, 20.54], [-3.42, 2.28, 31.87], [-4.54, 0.33, 31.14], [-2.3, 0.33, 30.46], [-4.54, 0.34, 28.86], [-2.3, 0.33, 28.1], [-3.42, 2.28, 27.38], [-2.31, 0.33, 25.79], [-3.4, 2.29, 25.09], [-4.53, 0.38, 24.29], [-3.37, 2.35, 22.65], [-4.58, 0.46, 22.08], [-2.43, 1.06, 20.62], [-3.42, -1.61, 31.87], [-4.54, 4.21, 31.14], [-2.3, 4.21, 30.46], [-4.54, 4.22, 28.86], [-2.3, 4.22, 28.1], [-3.42, -1.61, 27.38], [-2.31, 4.24, 25.78], [-3.44, -1.58, 25.06], [-4.53, 4.22, 24.33], [-3.38, -1.58, 22.61], [-4.54, 4.2, 22.13], [-4.23, 5.13, 20.17]], "relaxed_positions_A": [[-4.48, -0.01, 6.53], [-2.24, 1.29, 7.24], [-4.48, 2.59, 7.92], [-4.48, -0.0, 9.0], [-2.24, 1.29, 9.89], [-4.49, 2.59, 10.8], [-4.48, 0.0, 11.7], [-2.24, 1.29, 12.62], [-4.48, 2.59, 13.53], [-4.48, 0.0, 14.45], [-2.23, 1.3, 15.38], [-4.48, 2.62, 16.33], [-4.49, 0.03, 17.08], [-2.24, 1.31, 18.13], [-4.39, 2.65, 19.28], [-4.48, -0.12, 19.61], [-6.73, 3.88, 6.53], [-4.48, 5.17, 7.24], [-6.72, -1.3, 7.92], [0.0, 7.76, 9.0], [-4.48, 5.18, 9.89], [-0.0, 2.59, 10.8], [0.0, 0.0, 11.7], [-4.48, 5.18, 12.62], [-6.73, -1.29, 13.53], [0.0, 0.0, 14.45], [-4.49, 5.17, 15.29], [-0.05, 2.59, 16.3], [-0.04, 0.0, 17.21], [-4.52, -2.58, 17.81], [-0.09, 2.62, 19.13], [-6.71, -3.73, 20.23], [-2.24, 3.88, 6.53], [-6.72, 1.29, 7.24], [-2.24, 6.47, 7.92], [-2.24, 3.88, 9.0], [-0.0, 5.18, 9.89], [-2.24, -1.29, 10.8], [-2.24, 3.88, 11.7], [-6.73, 1.29, 12.62], [-2.24, 6.47, 13.53], [-2.24, 3.88, 14.45], [-6.74, 1.3, 15.36], [-2.21, 6.47, 16.33], [-2.23, 3.88, 17.2], [-6.72, 1.31, 18.06], [-2.1, 6.4, 19.24], [-2.07, 3.97, 20.75], [-0.06, 4.22, 31.9], [-1.18, 2.27, 31.17], [-5.66, -1.61, 30.49], [-1.18, 2.28, 28.89], [-5.66, -1.61, 28.13], [-0.06, 4.22, 27.41], [-5.66, -1.61, 25.81], [-0.08, 4.21, 25.11], [-1.17, 2.22, 24.34], [-0.1, 4.2, 22.8], [-1.08, 2.15, 22.09], [-5.69, -1.49, 21.54], [-0.06, 0.33, 31.9], [-1.18, 6.16, 31.17], [-5.66, 2.27, 30.49], [-1.18, 6.16, 28.89], [-5.66, 2.28, 28.13], [-0.06, 0.33, 27.41], [-5.64, 2.25, 25.81], [-0.05, 0.3, 25.14], [-1.2, 6.15, 24.29], [-0.02, 0.19, 22.82], [-1.11, 6.09, 22.03], [-6.37, 1.43, 20.53], [-3.42, 2.28, 31.9], [-4.54, 0.33, 31.17], [-2.3, 0.33, 30.49], [-4.54, 0.34, 28.89], [-2.3, 0.34, 28.13], [-3.42, 2.28, 27.41], [-2.31, 0.33, 25.81], [-3.4, 2.29, 25.11], [-4.54, 0.38, 24.28], [-3.35, 2.34, 22.71], [-4.49, 0.43, 22.03], [-2.46, 1.07, 20.65], [-3.42, -1.61, 31.9], [-4.54, 4.21, 31.17], [-2.3, 4.22, 30.49], [-4.54, 4.22, 28.89], [-2.3, 4.22, 28.13], [-3.42, -1.61, 27.41], [-2.32, 4.24, 25.81], [-3.44, -1.58, 25.05], [-4.55, 4.21, 24.33], [-3.31, -1.62, 22.51], [-4.54, 4.19, 22.11], [-4.22, 5.1, 20.14]], "largest_force_eV_per_A": 0.046}, "notes_on_the_results": {"warnings": ["The joined cell has rearranged, moving an atom of Si in NiSi₂ by 2.4 Å, and another search could end elsewhere.", "The crystals have begun to react or mix, and the values include that. These atoms have lost at least half of their shortest bonds to their own crystal, and are bonded to the other: 2 Si of NiSi₂ (from Si to W) and 1 Si of NiSi₂ (from Ni to W)."]}, "run_times": ["structure search with the learned potential PET-MAD and D3 (96 atoms): 286 s on 16 vCPUs (AMD EPYC).", "r²SCAN+rVV10 relaxation of a slab in our DFT code, 7 runs (48 to 96 atoms): 57 to 511 s each on 16 vCPUs (AMD EPYC).", "r²SCAN+rVV10 single point of a slab in our DFT code, 7 runs (48 to 96 atoms): 38 to 311 s each on 16 vCPUs (AMD EPYC, Intel Xeon)."]}